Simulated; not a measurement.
{"formula": "Sn6SiO8", "space_group": "F-43m", "property": "shifts of the vibrations at Γ with pressure", "method": {"name": "harmonic modes at Γ, from force constants by perturbation theory in r²SCAN, in cells with 2% less and more volume, with the shape and atoms relaxed", "program": "The DFT code, with our own scripts for the modes and their slopes", "known_error": "In our tests on 14 insulators without moments, half of 62 measured slopes, all under 10 cm⁻¹ per GPa, were met within 0.4, and nine in ten within 1.1."}, "notes": ["A Grüneisen parameter is −d ln ν/d ln V, and a slope is that times the frequency over the bulk modulus, both at zero pressure and 0 K.", "A line whose frequency is imaginary or zero is given no shift.", "In our tests, two codes' Grüneisen parameters differed by up to 0.15 for lines above 170 cm⁻¹, and mostly by up to 0.4 for those from 90 to 150, and none under 90 was compared. For a line near 90 cm⁻¹ that pressure softens fast, they were −5.9 and −4.4.", "Polar modes are taken at their transverse frequencies.", "A negative frequency is an imaginary one.", "The values leave out spin–orbit coupling.", "The remaining notes are on the crystal's structure and ground state.", "The gap in r²SCAN is typically 20 to 30% too narrow, by our tests."], "caution": "Some of these results are doubtful; see the notes after them.", "values": {"highest_mode_slope_cm-1_per_GPa": null, "highest_mode_gruneisen_parameter": null, "least_gruneisen_parameter_of_modes_from_50_cm-1": null, "modes": [{"frequency_cm-1": -89, "symmetry": "T1", "allowed_in": "neither Raman nor infrared", "gruneisen_parameter": null, "slope_cm-1_per_GPa": null, "kinetic_energy_and_motion": "Sn 57%, O 43%; stretches Sn–O"}, {"frequency_cm-1": -15, "symmetry": "T1", "allowed_in": "neither Raman nor infrared", "gruneisen_parameter": null, "slope_cm-1_per_GPa": null, "kinetic_energy_and_motion": "Sn 84%, O 16%"}, {"frequency_cm-1": 111, "symmetry": "E", "allowed_in": "Raman", "gruneisen_parameter": null, "slope_cm-1_per_GPa": null, "kinetic_energy_and_motion": "Sn 95%"}, {"frequency_cm-1": 113, "symmetry": "T2", "allowed_in": "Raman and infrared", "gruneisen_parameter": null, "slope_cm-1_per_GPa": null, "kinetic_energy_and_motion": "Sn 88%"}, {"frequency_cm-1": 132, "symmetry": "T1", "allowed_in": "neither Raman nor infrared", "gruneisen_parameter": null, "slope_cm-1_per_GPa": null, "kinetic_energy_and_motion": "Sn 53%, O 47%"}, {"frequency_cm-1": 168, "symmetry": "T2", "allowed_in": "Raman and infrared", "gruneisen_parameter": null, "slope_cm-1_per_GPa": null, "kinetic_energy_and_motion": "O 57%, Sn 31%"}, {"frequency_cm-1": 194, "symmetry": "T2", "allowed_in": "Raman and infrared", "gruneisen_parameter": null, "slope_cm-1_per_GPa": null, "kinetic_energy_and_motion": "Sn 62%, O 29%"}, {"frequency_cm-1": 242, "symmetry": "A1", "allowed_in": "Raman", "gruneisen_parameter": null, "slope_cm-1_per_GPa": null, "kinetic_energy_and_motion": "Sn 99%"}, {"frequency_cm-1": 260, "symmetry": "T2", "allowed_in": "Raman and infrared", "gruneisen_parameter": null, "slope_cm-1_per_GPa": null, "kinetic_energy_and_motion": "O 69%, Sn 31%"}, {"frequency_cm-1": 342, "symmetry": "A1", "allowed_in": "Raman", "gruneisen_parameter": null, "slope_cm-1_per_GPa": null, "kinetic_energy_and_motion": "O 99%"}, {"frequency_cm-1": 373, "symmetry": "E", "allowed_in": "Raman", "gruneisen_parameter": null, "slope_cm-1_per_GPa": null, "kinetic_energy_and_motion": "O 100%; bends SiO₄ groups"}, {"frequency_cm-1": 471, "symmetry": "T2", "allowed_in": "Raman and infrared", "gruneisen_parameter": null, "slope_cm-1_per_GPa": null, "kinetic_energy_and_motion": "O 74%, Si 26%; bends SiO₄ groups"}, {"frequency_cm-1": 484, "symmetry": "T1", "allowed_in": "neither Raman nor infrared", "gruneisen_parameter": null, "slope_cm-1_per_GPa": null, "kinetic_energy_and_motion": "O 94%; stretches Sn–O"}, {"frequency_cm-1": 540, "symmetry": "T2", "allowed_in": "Raman and infrared", "gruneisen_parameter": null, "slope_cm-1_per_GPa": null, "kinetic_energy_and_motion": "O 89%; stretches Sn–O"}, {"frequency_cm-1": 554, "symmetry": "E", "allowed_in": "Raman", "gruneisen_parameter": null, "slope_cm-1_per_GPa": null, "kinetic_energy_and_motion": "O 95%; stretches Sn–O"}, {"frequency_cm-1": 799, "symmetry": "A1", "allowed_in": "Raman", "gruneisen_parameter": null, "slope_cm-1_per_GPa": null, "kinetic_energy_and_motion": "O 100%; stretches Si–O symmetrically"}, {"frequency_cm-1": 832, "symmetry": "T2", "allowed_in": "Raman and infrared", "gruneisen_parameter": null, "slope_cm-1_per_GPa": null, "kinetic_energy_and_motion": "O 57%, Si 43%; stretches Si–O antisymmetrically"}], "bulk_modulus_GPa": 43}, "structure": {"cell": {"a": 10.358}, "sites": [["Sn", "24f", 0.2411, 0, 0], ["Si", "4c", 0.25, 0.25, 0.25], ["O", "16e", 0.1579, 0.1579, 0.1579], ["O", "16e", 0.8964, 0.8964, 0.8964]], "relaxed_in": "r²SCAN", "starting_structure": "a calculated one from the Open Quantum Materials Database"}, "ground_state": {"method": "r²SCAN", "program": "dft", "energy_above_hull_meV_per_atom": 54, "magnetic_order": "none"}, "notes_on_the_results": {"notes": ["An imaginary frequency means that in r²SCAN the crystal would distort along that vibration. Moving the atoms along the vibration at 89i cm⁻¹ would lower the space group to I-4, R3 or Cm, or further, depending on how its components are combined.", "No shift counts as a value, since the structure is unstable as calculated.", "Its harmonic spectrum, by frozen waves, has a mode of 89i cm⁻¹ at Γ, so the crystal may distort at 0 K, and all of this is for the undistorted structure.", "The remaining notes are on the crystal's structure and ground state.", "Another structure of this formula, a measured one (COD 9010609) in space group P6_3mc, lies 9 meV per atom below the crystal."]}, "run_times": {"this_property": ["r²SCAN relaxation in a fixed cell, 3 runs (15 atoms, 5×5×5 k-mesh): from 23 s (3 steps) to 32 s (4 steps) on 4 vCPUs (AMD EPYC), summing to 84 s.", "r²SCAN DFPT Γ-point phonons with their ground state, 3 runs (15 atoms, 4×4×4 k-mesh): 40 to 49 s each on 16 vCPUs (AMD EPYC), summing to 2.3 min.", "Together these used 42 vCPU-minutes."]}}